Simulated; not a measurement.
{"step": "CH3CH(CH3)NCHCH3* → CH3CH(CH3)NCCH3* + H*", "face": "CoSi₂(110)", "about": "Part of a network of reactions for the thermal atomic layer deposition of CoSi2 on itself. The slab was cut from the crystal at rev-vdW-DF2's lattice (a = 5.349 Å), and is 7.6 Å thick, with its lowest 60% of atoms held and Co and Si outermost. In rev-vdW-DF2 its surface energy is 16% above that of the lowest face that was tried, (111), at chemical potentials midway between those of the film's equilibria with its two neighbouring solids. In rev-vdW-DF2's tests of this slab with Cl, CO and an adatom, a finer k-mesh than the energies' moved an energy of adsorption by up to 0.03 eV (1.8%), a wider cell (where the site was the same) by 0.02 eV (1.3%), and more held layers by 0.03 eV (1.8%), where the percentages are of those energies' mean size.", "method": "Plane-wave PAW DFT in our DFT code. rev-vdW-DF2 made the structures and vibrations, from starts that learned potentials proposed, and r²SCAN+rVV10, optB88-vdW and RPBE are single points on those structures. optB88-vdW is close kin to rev-vdW-DF2, so their agreement shows little, and RPBE has no dispersion, so it binds large fragments too weakly. A star marks what is adsorbed. Each fragment is alone in its cell on a clean face, where a film that grows is crowded and rough. Energies are electronic, with no zero-point energy unless they say so. The slab is Co30Si60, with its lowest 54 atoms held, in a cell of 1.21 nm² by 25 Å, with a dipole correction. Its k-mesh is 2×2 shifted for structures and 3×3 shifted for energies, which are extrapolated from a Gaussian smearing of 0.2 eV. Each energy had a search for lower electronic states. rev-vdW-DF2's also tested for a magnet, and the other methods have spin only where it found one. Wavenumbers are with the slab held still, so by the reduced mass the stretch of a bond to one of its atoms is too low, by up to about half where that atom is much the lighter. Reactants and products are each at their lowest found, and apart, from runs that aren't among those timed here. Free molecules and solids were relaxed in rev-vdW-DF2 too, in cells and meshes of their own, and each method has one cutoff for them and the slab. Atoms count as bonded within 1.22 times the sum of their covalent radii plus 0.1 Å, and hollows of different stacking aren't told apart.", "search": "The learned potential PET-MAD began 18 scans and 40 guesses with the bonds half made, and refined the lowest, which it also tried at 24 other places. Another learned potential climbed from 32 copies of the lowest tops. DFT tried 3 of the lowest paths, and a lower one may exist. Moves between sites and conformers are taken to be faster than the step. One calculator jumped between all these structures, which is the likely cause of any warning on its trajectory's energy.", "known_errors": ["Against 15 barriers of small molecules on Ru, Rh, Ir and NiAl, derived from measurements (three are those of functionals that match molecular beams, one of them RPBE), the mean absolute error was 0.41 eV (46% of the mean size) in rev-vdW-DF2, 0.50 (55%) in r²SCAN+rVV10, 0.35 (39%) in optB88-vdW and 0.16 (18%) in RPBE. On average rev-vdW-DF2 put the 7 from the gas 0.56 eV (77%) too low, the 5 splittings on the surface 0.29 eV (31%) too low and the 3 recombinations 0.28 eV (22%) too high. In rev-vdW-DF2, 29 differences between them of over 0.2 eV (0.87 on average) were 58% off, and 86% had the right sign. So rev-vdW-DF2 missed our pass mark (0.2 eV and 25%, with differences under 50% off and 85% right in sign). RPBE met it. Trends between faces are barely tested. No measured case had a halogen, a precursor or a large ligand, or was on Mo or a silicide.", "A random 162 steps were searched again on PET-MAD alone, about three times as hard and from another seed. In rev-vdW-DF2 its top was over 0.1 eV lower (about 14% of a typical barrier) in 24, and that much higher in 11. Only 10 of the lower ones were converged saddles that lead to the products, and those were at most 0.5 eV lower.", "As a test of the program alone, VASP made r²SCAN+rVV10 single points on the same structures for 1099 steps of smaller fragments without spin. Its barriers differed from our DFT code's by a mean 0.004 eV (0.6% of their mean size), and by at most 0.03."], "outcome": "The top is a saddle that was converged on DFT's forces, with a negative curvature along its mode. DFT relaxations from its two sides gave the structures before and after it. Those could stop at 0.05 eV/Å, so either may be a shelf and no true minimum.", "top_above_the_reactants_eV": {"rev-vdW-DF2": 0.47, "r²SCAN+rVV10": 0.44, "optB88-vdW": 0.57, "RPBE": 0.58, "range": "0.14 eV, 27% of their mean size (0.13 eV without RPBE)"}, "top_above_the_free_molecule_eV": {"rev-vdW-DF2": -1.22, "r²SCAN+rVV10": -1.44, "optB88-vdW": -1.27, "RPBE": 0.14, "range": "1.58 eV, 155% of their mean size (0.22 eV without RPBE)", "signs": "differ, but only by RPBE's"}, "reaction_energy_eV": {"rev-vdW-DF2": -0.07, "r²SCAN+rVV10": -0.23, "optB88-vdW": -0.01, "RPBE": 0.04, "range": "0.27 eV, of values near zero (0.22 eV without RPBE)", "signs": "differ, but only by RPBE's"}, "rates": {"about": "By transition-state theory, at kT/h over the highest in free energy of the top and the two sides, with no tunnelling, diffusion or count of equivalent paths. Where two fragments meet, a constant is per site, and is to be multiplied by both coverages. The adsorbate's atoms vibrate harmonically on a rigid slab, with imaginary modes and those under 50 cm⁻¹ raised to that, which understates the entropy of what is loosely bound.", "°C": [200, 300, 400], "forward": {"rev-vdW-DF2_zero_point_change_to_the_top_eV": -0.17, "rev-vdW-DF2_prefactor_over_the_top_at_300_°C_per_s": "8.5e+12", "log10_rate_constant_per_s": {"rev-vdW-DF2": [9.6, 10.3, 10.7], "r²SCAN+rVV10": [9.9, 10.5, 10.9], "optB88-vdW": [8.6, 9.4, 10.0], "RPBE": [8.4, 9.3, 9.9], "range": [1.5, 1.2, 1.0], "range_without_RPBE": [1.3, 1.1, 0.9]}}, "backward": {"rev-vdW-DF2_zero_point_change_to_the_top_eV": -0.05, "rev-vdW-DF2_prefactor_over_the_top_at_300_°C_per_s": "8.4e+12", "log10_rate_constant_per_s": {"rev-vdW-DF2": [7.7, 8.6, 9.3], "r²SCAN+rVV10": [6.3, 7.5, 8.3], "optB88-vdW": [7.2, 8.3, 9.0], "RPBE": [7.6, 8.6, 9.2], "range": [1.4, 1.1, 1.0], "range_without_RPBE": [1.4, 1.1, 1.0]}}, "from_the_gas": {"about": "Of an ideal gas that is trapped at every collision, and then either leaves or takes this step, on 15 sites a nm².", "collisions_per_site_and_s_at_10_Pa": [8800.0, 8000.0, 7300.0], "log10_chance_per_collision": {"rev-vdW-DF2": [0.0, 0.0, 0.0], "r²SCAN+rVV10": [0.0, 0.0, 0.0], "optB88-vdW": [0.0, 0.0, 0.0], "RPBE": [-6.3, -6.1, -5.9], "range": [6.3, 6.1, 5.9], "range_without_RPBE": [0.0, 0.0, 0.0]}}}, "in_rev-vdW-DF2": {"apart": {"CH3CH(CH3)NCHCH3*": "C to 1 Si; N to 1 Si", "CH3CH(CH3)NCCH3*": "C to 1 Si; N to 1 Si", "H*": "H to 1 Co and 1 Si"}, "along_the_path": {"before": {"eV_against_the_top_on_the_structures_mesh": -0.43, "parting_C5–H6_Å": 1.11, "bonded": "C to 1 Si; N to 1 Si"}, "top": {"eV_against_the_top_on_the_structures_mesh": 0.0, "parting_C5–H6_Å": 1.47, "bonded": "C to 1 Si; H to 1 Co; N to 1 Si"}, "after": {"eV_against_the_top_on_the_structures_mesh": -0.53, "parting_C5–H6_Å": 2.8, "bonded": "C to 1 Si; H to 1 Co and 1 Si; N to 1 Si"}}, "at_the_top": {"bonds_to_the_slab_Å": {"C5–Si(s)": [1.89], "H6–Co(s)": [1.74], "N7–Si(s)": [1.82]}, "own_bonds_Å": {"C1–C5": 1.51, "C5–N7": 1.37, "N7–C8": 1.49, "C8–C10": 1.53, "C8–C14": 1.53}, "bader_charge_e": -1.19, "bader_charges_e": {"C1": 0.03, "C5": -0.16, "N7": -1.39, "C8": 0.32, "C10": 0.02, "C14": 0.02}, "work_function_eV": {"clean": 5.09, "with_it": 4.34}, "d_band_centre_of_the_bonded_atoms_when_clean_eV": -1.17, "largest_move_of_a_slab_atom_Å": 0.26, "wavenumbers_cm-1": "717i 50 79 93 127 160 197 214 228 249 279 305 400 410 461 556 716 816 833 896 903 926 953 991 1090 1098 1114 1128 1164 1286 1299 1344 1350 1368 1390 1414 1428 1430 1440 1447 1452 2848 2937 2942 2946 3005 3006 3011 3022 3024 3037", "structure_Å": "C1 0.00 0.00 2.85; H2 -1.01 -0.39 2.67; H3 0.41 -0.50 3.74; H4 -0.08 1.08 3.06; C5 0.85 -0.19 1.62; H6 0.60 -1.59 1.28; N7 2.18 0.12 1.60; C8 3.10 -0.01 2.77; H9 4.11 0.03 2.31; C10 3.00 -1.37 3.46; H11 3.04 -2.19 2.72; H12 3.86 -1.49 4.13; H13 2.09 -1.49 4.06; C14 2.98 1.17 3.73; H15 3.79 1.12 4.47; H16 2.03 1.18 4.27; H17 3.08 2.12 3.18; Si(s) 0.06 -0.08 -0.10; Co(s) -0.31 -2.45 0.06; Si(s) 2.87 0.65 0.00"}}, "notes": ["No barrier was sought between the gas and its adsorbed state."], "run_times": ["a search for a fragment's poses with the learned potential PET-MAD (107 atoms): 709 s on 16 vCPUs (Intel Xeon).", "a search for a step's saddles with the learned potential PET-MAD (107 atoms): 1,329 s on 16 vCPUs (AMD EPYC).", "rev-vdW-DF2 search for a saddle and its ends in our DFT code, with the learned potential PET-MAD choosing the steps (107 atoms): 1,267 s on 16 vCPUs (Intel Xeon).", "rev-vdW-DF2 relaxation of a slab in our DFT code (90 atoms): 25 s on 16 vCPUs (AMD EPYC).", "rev-vdW-DF2 single point on a slab in our DFT code, with a search for lower electronic states, 3 runs (90 to 107 atoms): 59 to 650 s each on 16 vCPUs (AMD EPYC, Intel Xeon).", "r²SCAN+rVV10 single point on a slab in our DFT code, with a search for lower electronic states, 2 runs (90 to 107 atoms): 132 to 236 s each on 16 vCPUs (AMD EPYC, Intel Xeon).", "optB88-vdW single point on a slab in our DFT code, with a search for lower electronic states, 2 runs (90 to 107 atoms): 145 to 154 s each on 16 vCPUs (Intel Xeon).", "RPBE single point on a slab in our DFT code, with a search for lower electronic states, 2 runs (90 to 107 atoms): 32 to 38 s each on 16 vCPUs (AMD EPYC).", "searches for saddles and their ends with a learned potential, and not DFT (107 atoms): 16 s on one shared H100.", "rev-vdW-DF2 force constants of an adsorbate by finite differences in our DFT code, 3 runs (107 atoms): 616 to 1,635 s each on 16 vCPUs (AMD EPYC, Intel Xeon)."]}